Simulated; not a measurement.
{"material": "amorphous SiO₂/largely crystalline HfO₂ with an oxide layer of 50% Ce and 50% W", "family": "dipole layers between amorphous silica and largely crystalline hafnia", "design": {"dopant": "Ce", "codopant": "W", "share": 50}, "added_cations_1e14_per_cm2": {"Ce": 3.63, "W": 3.63}, "method": "Learned potentials made this structure. NEP89 quenched the two films, and PET-MAD relaxed them, and then, with every mass set to 25 u, melted the middle of the stack at 5000 K, held it at 3200 K for 4.5 ps, cooled it to 1400 K in 9 ps and then to 100 K, and relaxed it. r²SCAN at 500 eV (PAW, Γ point, dipole correction) then relaxed it for up to 12 steps, towards 0.12 eV/Å. Atoms tagged 0 stayed where the potentials put them, and those tagged 2 moved as one body. The undoped stacks' and crystalline oxides' values were calculated beforehand in the DFT code, with the same PAW files. A threshold shift is the vacuum step of a blank, which is the same stack with a layer of HfO₂, less this stack's.", "check_against_measurements": "This method missed its check: for six elements, differences between mean shifts were 0.32 V off, where 0.25 was allowed and predicting no change gives 0.44. That supports a large change's direction, and not its size. The other quantities are unchecked. No measured shift was compared for Ce. No measured shift was compared for W.", "limits": "There is no silicon channel, gate metal or fixed charge, and the layer was put at the interface by hand. The potentials have no explicit long-range electrostatics. PET-MAD's energies favour large dipoles more than r²SCAN's do, so it probably exaggerates differences between layers. The slab's free faces can set its gap. The melt's height is fixed by an assumed volume for each oxide, which the added thickness mostly repeats.", "note": "This is one small glass. Its step scatters from glass to glass by 0.6 to 1.2 V, depending on the layer, so only the mean of many is a prediction. A state's shares are as the DFT code divides it among the atoms, and another division would give other shares.", "zero_of_the_shifts": "The blank only adds HfO₂ to HfO₂, which should shift nothing, yet its vacuum step lies 0.26 ± 0.05 V from that of the stack with no layer, for an unknown cause. So the zero of these shifts is unsure by about that much, and those from the blank were mostly more negative than the measured ones.", "threshold_shift_of_all_cells_V": {"mean": -0.465, "standard_error": 0.059, "cells": 124, "mean_from_the_stack_with_no_layer": -0.196}, "r2SCAN": {"vacuum_step_hafnia_less_silica_eV": -0.735, "slab_gap_eV": 1.297, "highest_filled_state_shares": {"O": 0.95, "Si": 0.0, "Hf": 0.04, "Ce": 0.0, "W": 0.0}, "lowest_empty_state_shares": {"O": 0.03, "Si": 0.0, "Hf": 0.0, "Ce": 0.96, "W": 0.0}, "threshold_shift_V": -1.268, "largest_force_left_eV_per_angstrom": 0.476, "dopants": {"Ce": {"effective_coordination_number": 5.17, "oxygen_bond_angstrom": 2.225, "share_of_its_oxygens_on_Si": 0.39, "share_of_its_oxygens_on_Hf": 0.33}, "W": {"effective_coordination_number": 4.6, "oxygen_bond_angstrom": 1.85, "share_of_its_oxygens_on_Si": 0.0, "share_of_its_oxygens_on_Hf": 0.6}}, "Si_O_Si_bridges": 44, "oxygens_on_one_Si": 8, "O_O_bonds": 0}, "structure_from_the_learned_potentials": {"cell_angstrom": [10.5, 10.5, 31.0], "elements": "O O Si O Si Si Si O O O O Si O O O O O O O Si O Si O Si O Si Si O O Si O Si O O O O O Si O O Si O Si Si O O Si O O O O Si Si O O O Si O Si O O O O O O O O Si O Si Si O Hf O O Hf O Hf O O Hf O Hf O O O O O Hf Hf O O Hf O O O O Hf O O Hf O O O O O O O Hf Hf O O O O Hf O Hf O Hf Hf O O Hf Hf Hf O O Hf O O Hf O Hf O O O O Hf O Hf O O O O O O O O O O O Ce Ce O W O O O Ce W O W O O O O O O Ce W O O", "tags": "0111000110110110100101010110110110111100010001011111101100011000100111012211111112222121122112112121121111221221212222211222112122222111221121211111111111111111111111111111", "positions_angstrom": [[1.367, 3.552, 9.361], [1.146, 5.844, 10.931], [7.702, 5.492, 10.798], [3.551, 3.35, 13.988], [2.68, 0.043, 7.566], [1.785, 3.06, 7.865], [7.221, 2.867, 6.25], [10.254, 9.478, 19.962], [9.079, 10.17, 11.149], [1.906, 1.447, 7.798], [6.959, 9.222, 12.11], [3.943, 7.968, 12.57], [5.672, 4.278, 8.953], [0.968, 8.661, 15.412], [6.104, 5.272, 11.079], [3.459, 10.0, 8.912], [5.056, 2.905, 11.312], [0.466, 3.497, 6.94], [2.461, 7.602, 8.891], [2.014, 3.226, 13.599], [6.526, 1.433, 5.848], [1.05, 6.87, 12.213], [8.234, 2.994, 7.602], [7.48, 10.119, 10.879], [9.153, 5.465, 6.872], [6.544, 6.29, 13.326], [6.073, 1.934, 12.12], [6.089, 9.77, 7.082], [6.803, 1.074, 10.991], [5.024, 10.339, 14.271], [8.081, 5.749, 9.19], [0.075, 9.598, 11.13], [1.792, 3.579, 12.023], [5.876, 3.805, 6.462], [1.408, 1.748, 13.89], [0.134, 8.189, 11.929], [7.77, 6.485, 12.136], [1.925, 4.422, 10.651], [10.291, 7.312, 8.185], [7.688, 7.738, 7.66], [4.943, 3.433, 7.773], [9.81, 2.241, 12.384], [8.811, 6.591, 7.993], [9.366, 3.856, 6.72], [3.839, 0.305, 6.418], [3.89, 8.46, 11.031], [5.399, 0.698, 6.815], [3.5, 4.793, 10.413], [9.089, 4.268, 13.889], [7.303, 7.152, 14.518], [2.514, 7.225, 12.782], [10.38, 5.128, 14.475], [8.681, 3.348, 12.605], [5.242, 8.067, 8.872], [8.58, 4.196, 11.221], [1.192, 4.219, 14.589], [3.756, 8.474, 9.444], [8.5, 3.417, 5.33], [6.584, 8.789, 8.25], [5.135, 6.945, 12.883], [0.154, 6.244, 13.368], [1.533, 9.385, 7.269], [3.312, 3.668, 7.563], [7.314, 9.8, 9.299], [5.284, 1.106, 13.258], [0.505, 9.265, 9.662], [5.182, 1.82, 8.005], [0.211, 1.064, 13.05], [7.234, 2.711, 12.945], [5.024, 4.273, 10.456], [1.046, 8.33, 8.448], [0.96, 0.219, 11.864], [8.403, 9.638, 24.136], [4.905, 0.574, 25.663], [1.515, 10.079, 17.731], [4.882, 0.211, 20.284], [7.332, 6.568, 20.527], [3.156, 2.75, 21.474], [5.075, 9.636, 22.012], [1.301, 9.462, 21.967], [10.234, 3.15, 21.455], [10.15, 5.506, 23.854], [1.398, 4.387, 24.14], [3.153, 0.25, 23.851], [3.151, 5.497, 23.845], [9.195, 3.331, 16.504], [10.153, 0.255, 23.843], [1.156, 2.815, 17.52], [10.349, 5.819, 18.93], [6.653, 6.973, 25.236], [1.401, 0.572, 25.664], [3.779, 4.679, 16.81], [1.484, 0.134, 20.261], [1.398, 3.014, 25.614], [3.542, 2.244, 17.284], [1.329, 1.753, 21.605], [4.898, 3.016, 25.618], [3.487, 0.114, 17.348], [3.15, 2.972, 23.658], [10.009, 0.634, 16.638], [6.932, 2.618, 21.522], [8.4, 5.826, 25.67], [6.445, 3.714, 16.733], [1.63, 4.379, 22.015], [4.172, 0.515, 15.482], [8.422, 4.065, 22.056], [10.151, 8.229, 23.657], [6.652, 8.227, 23.653], [6.347, 8.146, 21.574], [10.152, 6.976, 25.242], [4.902, 5.824, 25.659], [2.484, 6.826, 20.13], [10.153, 2.979, 23.656], [8.314, 9.128, 21.841], [3.153, 6.971, 25.232], [3.152, 8.223, 23.649], [10.153, 1.722, 25.238], [6.654, 0.254, 23.846], [6.653, 1.72, 25.241], [3.3, 5.872, 21.648], [10.298, 3.964, 19.66], [8.403, 0.572, 25.664], [1.402, 9.637, 24.135], [3.152, 1.72, 25.242], [10.163, 8.31, 21.557], [10.212, 6.587, 20.709], [8.401, 8.268, 25.609], [8.69, 0.351, 19.871], [4.901, 8.265, 25.607], [8.404, 3.014, 25.611], [4.901, 4.383, 24.139], [6.653, 5.502, 23.848], [8.402, 4.389, 24.141], [4.523, 4.317, 21.982], [4.939, 5.928, 19.364], [3.171, 1.335, 19.915], [1.404, 8.266, 25.608], [4.903, 9.637, 24.135], [3.111, 3.936, 19.689], [3.875, 7.712, 19.0], [1.404, 5.825, 25.665], [6.656, 3.874, 19.889], [6.647, 2.975, 23.66], [8.452, 5.388, 18.341], [4.882, 6.932, 21.955], [1.546, 5.329, 17.936], [5.599, 8.589, 19.677], [6.801, 0.828, 20.445], [4.954, 1.844, 21.645], [8.832, 8.918, 16.085], [0.045, 7.692, 17.867], [4.889, 3.098, 15.572], [6.548, 8.984, 17.299], [0.031, 1.339, 19.365], [2.645, 3.868, 17.945], [4.102, 9.239, 13.54], [8.305, 1.789, 18.46], [6.292, 4.926, 14.181], [8.337, 8.989, 13.869], [0.095, 9.122, 16.799], [3.158, 9.475, 19.652], [9.876, 2.123, 17.596], [8.822, 1.678, 21.468], [6.421, 9.809, 14.922], [5.272, 0.268, 18.21], [7.952, 9.449, 18.588], [9.828, 5.822, 15.797], [4.115, 8.604, 17.203], [7.754, 5.234, 16.039], [6.728, 5.56, 19.218], [6.535, 6.645, 17.545], [9.727, 0.093, 13.873]]}, "structure_after_r2SCAN": {"cell_angstrom": [10.5, 10.5, 31.0], "elements": "O O Si O Si Si Si O O O O Si O O O O O O O Si O Si O Si O Si Si O O Si O Si O O O O O Si O O Si O Si Si O O Si O O O O Si Si O O O Si O Si O O O O O O O O Si O Si Si O Hf O O Hf O Hf O O Hf O Hf O O O O O Hf Hf O O Hf O O O O Hf O O Hf O O O O O O O Hf Hf O O O O Hf O Hf O Hf Hf O O Hf Hf Hf O O Hf O O Hf O Hf O O O O Hf O Hf O O O O O O O O O O O Ce Ce O W O O O Ce W O W O O O O O O Ce W O O", "tags": "0111000110110110100101010110110110111100010001011111101100011000100111012211111112222121122112112121121111221221212222211222112122222111221121211111111111111111111111111111", "positions_angstrom": [[1.367, 3.552, 9.361], [1.182, 5.901, 10.808], [7.692, 5.522, 10.783], [3.668, 3.463, 13.963], [2.68, 0.043, 7.566], [1.785, 3.06, 7.865], [7.221, 2.867, 6.25], [10.153, 9.555, 19.811], [9.06, 10.074, 11.222], [1.906, 1.447, 7.798], [6.864, 9.332, 12.104], [3.93, 7.999, 12.564], [5.672, 4.278, 8.953], [0.958, 9.159, 15.558], [6.088, 5.356, 11.049], [3.459, 10.0, 8.912], [5.103, 2.966, 11.296], [0.466, 3.497, 6.94], [2.461, 7.602, 8.891], [2.127, 3.299, 13.572], [6.526, 1.433, 5.848], [1.11, 6.854, 12.147], [8.234, 2.994, 7.602], [7.471, 10.155, 10.867], [9.153, 5.465, 6.872], [6.617, 6.452, 13.238], [6.091, 1.969, 12.093], [6.089, 9.77, 7.082], [6.901, 1.162, 10.962], [4.866, 10.459, 14.21], [8.081, 5.749, 9.19], [0.096, 9.602, 11.138], [1.857, 3.687, 12.013], [5.876, 3.805, 6.462], [1.563, 1.794, 13.78], [0.273, 8.227, 11.959], [7.808, 6.587, 12.034], [1.949, 4.468, 10.606], [10.291, 7.312, 8.185], [7.688, 7.738, 7.66], [4.943, 3.433, 7.773], [9.863, 2.335, 12.349], [8.811, 6.591, 7.993], [9.366, 3.856, 6.72], [3.839, 0.305, 6.418], [3.853, 8.496, 11.029], [5.399, 0.698, 6.815], [3.516, 4.832, 10.355], [9.106, 4.275, 13.931], [7.378, 7.368, 14.377], [2.57, 7.139, 12.768], [10.442, 5.128, 14.416], [8.68, 3.372, 12.642], [5.242, 8.067, 8.872], [8.503, 4.207, 11.259], [1.24, 4.206, 14.596], [3.756, 8.474, 9.444], [8.5, 3.417, 5.33], [6.584, 8.789, 8.25], [5.177, 7.046, 12.848], [0.192, 6.107, 13.19], [1.533, 9.385, 7.269], [3.312, 3.668, 7.563], [7.314, 9.8, 9.299], [5.193, 1.108, 13.102], [0.505, 9.265, 9.662], [5.182, 1.82, 8.005], [0.296, 1.171, 12.999], [7.25, 2.674, 13.008], [5.033, 4.325, 10.445], [1.046, 8.33, 8.448], [0.951, 0.295, 11.784], [8.249, 9.686, 23.922], [4.751, 0.621, 25.449], [1.434, 10.297, 17.942], [4.769, 0.299, 20.184], [7.025, 6.567, 20.22], [3.044, 2.791, 21.295], [5.008, 9.666, 21.85], [1.149, 9.445, 21.811], [10.104, 3.051, 21.23], [9.996, 5.554, 23.64], [1.244, 4.434, 23.926], [2.999, 0.298, 23.637], [2.997, 5.545, 23.631], [9.164, 3.605, 16.603], [9.999, 0.303, 23.629], [1.236, 2.753, 17.526], [10.317, 5.992, 18.766], [6.498, 7.021, 25.022], [1.246, 0.62, 25.45], [3.605, 4.821, 16.516], [1.387, 0.184, 20.176], [1.244, 3.062, 25.4], [3.708, 2.49, 17.187], [1.306, 1.758, 21.587], [4.743, 3.063, 25.404], [3.349, 0.327, 17.277], [2.996, 3.019, 23.444], [9.873, 0.881, 16.983], [6.807, 2.682, 21.373], [8.245, 5.873, 25.456], [6.353, 4.416, 17.036], [1.404, 4.398, 21.788], [4.003, 0.64, 15.393], [8.319, 4.104, 21.805], [9.997, 8.276, 23.443], [6.497, 8.275, 23.439], [6.202, 8.129, 21.338], [9.998, 7.024, 25.028], [4.748, 5.872, 25.445], [2.194, 6.773, 19.779], [9.999, 3.027, 23.442], [8.166, 9.198, 21.58], [2.998, 7.018, 25.019], [2.998, 8.271, 23.435], [9.999, 1.77, 25.024], [6.499, 0.302, 23.632], [6.498, 1.768, 25.027], [2.975, 5.849, 21.363], [10.123, 3.967, 19.304], [8.249, 0.62, 25.45], [1.248, 9.685, 23.921], [2.998, 1.768, 25.028], [10.01, 8.346, 21.366], [10.059, 6.592, 20.588], [8.247, 8.315, 25.395], [8.559, 0.397, 19.875], [4.747, 8.313, 25.393], [8.25, 3.062, 25.398], [4.747, 4.43, 23.925], [6.498, 5.55, 23.634], [8.248, 4.437, 23.927], [4.346, 4.436, 21.787], [4.81, 5.992, 18.789], [3.044, 1.428, 19.675], [1.25, 8.314, 25.394], [4.749, 9.684, 23.921], [2.947, 4.119, 19.581], [3.769, 7.845, 19.043], [1.25, 5.872, 25.451], [6.448, 3.949, 19.753], [6.493, 3.023, 23.446], [8.412, 5.677, 18.205], [4.462, 7.127, 21.2], [1.413, 5.354, 17.662], [5.608, 8.791, 19.481], [6.666, 0.909, 20.321], [4.806, 1.909, 21.522], [8.785, 9.177, 15.992], [-0.068, 7.863, 17.793], [4.96, 3.46, 15.62], [6.407, 9.187, 17.22], [-0.148, 1.541, 19.622], [2.558, 3.975, 17.8], [4.002, 9.272, 13.536], [8.161, 2.091, 18.616], [6.412, 5.102, 14.138], [8.255, 9.322, 13.886], [-0.026, 9.441, 16.915], [3.085, 9.501, 19.855], [9.73, 2.503, 17.84], [8.626, 1.669, 21.529], [6.282, 9.993, 14.881], [5.129, 0.447, 18.098], [7.953, 9.726, 18.375], [9.961, 5.989, 15.672], [3.896, 8.802, 17.266], [7.85, 5.679, 15.96], [6.539, 5.494, 18.854], [6.606, 7.032, 17.254], [9.822, 0.268, 13.895]]}, "run_times": ["melt and quench of 2 cells with the learned potential PET-MAD, 64 runs (172 atoms): 3,196 to 5,453 s each on 4 vCPUs (AMD EPYC).", "r²SCAN relaxation, 128 runs (172 atoms): 432 to 8,788 s each on 16 vCPUs (AMD EPYC, Intel Xeon).", "HSE06 single point, 4 runs (172 atoms): 599 to 1,943 s each on 16 vCPUs (AMD EPYC, Intel Xeon)."]}